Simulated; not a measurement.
{"formula": "RbLiBeTe2", "space_group": "I-4m2", "property": "orbital make-up of the electronic states", "method": {"name": "r²SCAN+rVV10, with Löwdin's projections of the states", "program": "our DFT code", "known_error": "In our tests on 61 crystals, our DFT code and VASP agreed within 0.05 eV on a centre and 1 point on a share nine times in ten, but another choice of orbitals often changes a share by 10 to 60% of itself, and typically moves a centre by 0.1 eV, or by 0.3 for an early metal's d and 0.7 for a metal's p."}, "notes": ["Our DFT code projects the states on free atoms' orbitals, made orthogonal by Löwdin's method, and our own script averages over energy, so counts and shares are approximate.", "A shell's centre is the mean energy of the middle 80% of its filled states, over all its element's atoms, and its marks are the means around their 10% and 90% points. Its count includes its share of the bonds, so a formally empty shell has one too.", "Energies are from the valence-band top, and states are counted down to −17 eV. A shell may have gaps between its marks, so its centre is a mean and needn't be a level. Weight in a distant band can pull a mark far out, and the centre too.", "The shares of the highest filled and the lowest empty state are means over any states that are degenerate with them. Those within 0.3 eV can differ, since a flatter band nearby can outweigh that state.", "These states are calculated without spin–orbit coupling, which would split Rb 4p and Te 5p.", "The remaining notes are on the crystal's structure and ground state.", "The gap in r²SCAN+rVV10 is typically 20 to 30% too narrow, by our tests.", "With spin–orbit coupling a gap in r²SCAN+rVV10 is usually too narrow, so it needn't be nearer the real one than the gap without."], "caution": "Some of these results are doubtful; see the notes after them.", "values": {"filled_shells": {"Rb 4p": {"electrons_per_atom": 6.0, "centre_eV": -11.18, "lower_mark_eV": -11.4, "upper_mark_eV": -10.7}, "Te 5s": {"electrons_per_atom": 1.7, "centre_eV": -10.25, "lower_mark_eV": -11.1, "upper_mark_eV": -8.1}, "Te 5p": {"electrons_per_atom": 4.8, "centre_eV": -1.74, "lower_mark_eV": -3.6, "upper_mark_eV": -0.4}}, "shares_within_0.3_eV_of_the_valence_band_top_percent": {"Te 5p": 97, "the rest": 3}, "shares_within_0.3_eV_of_the_conduction_band_bottom_percent": {"Te 5s": 11, "Te 5p": 2, "the rest": 87}, "shares_of_the_highest_filled_state_percent": {"Te 5p": 99, "the rest": 1}, "shares_of_the_lowest_empty_state_percent": {"Te 5s": 11, "the rest": 89}}, "structure": {"cell": {"a": 4.25, "c": 14.922}, "sites": [["Rb", "2a", 0, 0, 0], ["Li", "2c", 0, 0.5, 0.25], ["Be", "2d", 0, 0.5, 0.75], ["Te", "4e", 0, 0, 0.3502]], "relaxed_in": "r²SCAN+rVV10", "starting_structure": "a calculated one, made by putting other elements into a structure from the Materials Project or the Crystallography Open Database and relaxing it with the learned potential PET-OMat"}, "ground_state": {"method": "r²SCAN+rVV10", "program": "our DFT code", "energy_above_hull_meV_per_atom": 26, "magnetic_order": "none"}, "notes_on_the_results": {"notes": ["The highest energy at which Rb 4p holds most of the states is −10.91 eV, with no empty range between that and the next filled states.", "The rest of the states lies in shells that aren't named, such as most elements' outer s, or in no orbital, as between the atoms. At the conduction-band bottom it is so large that the named shells are a poor description. Most metals' empty p shells aren't projected on, so their neighbours' counts and shares take in part of that weight."]}, "run_times": {"this_property": ["Our DFT code, r²SCAN+rVV10 single point with density of states (5 atoms, 6×6×6 k-mesh, 14×14×14 k-mesh for the density of states): 12 s on 16 vCPUs (Intel Xeon)."]}}